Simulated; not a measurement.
{"formula": "YPdGa", "space_group": "Pnma", "property": "electric field gradients and quadrupole couplings", "method": {"name": "r²SCAN", "program": "dft", "known_error": "In our tests on 74 crystals, 83 quadrupole couplings of various elements lay typically 10% from the measured ones, and within 25% four times in five, though small ones can be far off."}, "notes": ["The gradients are for atoms at rest. Vzz is the tensor's principal value of largest size. A coupling is the size of eQVzz/h, for the isotope's tabulated quadrupole moment Q (Stone, IAEA, INDC(NDS)-0833, 2021)."], "caution": "Some of these results are doubtful; see the notes after them.", "values": {"sites": {"Y": {"Vzz_1e21_V_per_m2": 1.96, "asymmetry": 0.63}, "Pd": {"Vzz_1e21_V_per_m2": null}, "Ga": {"Vzz_1e21_V_per_m2": 7.01, "asymmetry": 0.06, "Vzz_axis": "along a (towards a neighbouring Pd)", "isotope": "69Ga", "quadrupole_coupling_size_MHz": 29.0, "highest_NQR_line_MHz": 14.5}}}, "structure": {"cell": {"a": 6.985, "b": 4.459, "c": 7.551}, "sites": [["Y", "4c", 0.0147, 0.25, 0.202], ["Pd", "4c", 0.2889, 0.25, 0.9086], ["Ga", "4c", 0.1829, 0.25, 0.5797]], "relaxed_in": "r²SCAN", "starting_structure": "a calculated one from the Materials Project"}, "ground_state": {"method": "r²SCAN", "program": "dft", "energy_above_hull_meV_per_atom": 0, "magnetic_order": "none"}, "notes_on_the_results": {"notes": ["In 10²¹ V/m², Vzz comes out as +10.2 (asymmetry 0.28) at Pd. That isn't given as a value, since it's what is left of large parts that cancel, on which our codes have disagreed.", "By Löwdin's projections, Ga's p orbital along the axis of Vzz holds 0.77 electrons, and the two across it 0.88 each on average. These counts move charge from anions to cations, so they compare only between sites with like neighbours, and to about 0.03 electron. So small an imbalance says little about the gradient.", "At Y, a coarser mesh of k-points may change the gradient by up to a quarter, or by 0.04 × 10²¹ V/m² where it is small.", "The remaining notes are on the crystal's structure and ground state.", "Learned potentials relaxed some other structures of this formula and put them higher, and DFT didn't calculate them, so one may still be lower."]}, "run_times": {"this_property": ["r²SCAN single point with electric field gradients, 2 runs (12 atoms): 7 s (400 k-points) and 25 s (840 k-points) on 16 vCPUs.", "r²SCAN single point (12 atoms, 400 k-points): 10 s on 16 vCPUs (AMD EPYC).", "Together these used 11 vCPU-minutes."]}}